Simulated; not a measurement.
{"formula": "Ba2MgWO6", "space_group": "Fm-3m", "property": "relaxed structure and ground state", "method": {"name": "r²SCAN", "program": "ABINIT 10.8.3", "in_general": "The crystal is relaxed with density functional theory in ABINIT, a plane-wave PAW code, using r²SCAN, a meta-GGA functional, with spin. DFT starts from a learned potential's guess (PET-MAD or PET-OMat) where that lies near the starting structure, and from the starting structure too where the guess goes far. A few collinear magnetic orders are tried wherever a moment survives, and the relaxation keeps the starting symmetry unless such an order lowers it. All this is at 0 K, for perfectly ordered crystals, without zero-point energy, spin–orbit coupling, a Hubbard U or long-range dispersion forces. ABINIT's PAW files are the JTH set, which was made with PBE.", "caveats": ["With this program's PAW files, the formation energies of some oxides, nitrides and fluorides lay 0.04 to 0.07 eV per atom from another program's in tests."]}, "structure": {"cell": {"a": 8.136}, "sites": [["Ba", "8c", 0.25, 0.25, 0.25], ["Mg", "4a", 0, 0, 0], ["W", "4b", 0.5, 0.5, 0.5], ["O", "24e", 0.2623, 0, 0]], "relaxed_in": "r²SCAN", "starting_structure": "a measured one from the Crystallography Open Database", "before_relaxation": {"space_group": "Fm-3m", "cell": {"a": 8.108}, "sites": [["Ba", "8c", 0.25, 0.25, 0.25], ["Mg", "4a", 0, 0, 0], ["W", "4b", 0.5, 0.5, 0.5], ["O", "24e", 0.262, 0, 0]]}}, "values": {"volume_Å3_per_atom": 13.46, "density_g_per_cm3": 7.14, "formation_energy_eV_per_atom": -2.97, "band_gap_eV": 3.3, "least_direct_gap_eV": 3.38, "magnetic_order": "none"}, "measured": ["Measured at an unlisted temperature: a = 8.108 Å (Day et al., Journal of Solid State Chemistry, 2011; COD 1563080). The relaxed volume is 1.0% larger. In the measured cell, the relaxed fractional coordinates put every atom within 0.01 Å of its measured place."], "notes_on_the_results": {"notes": ["Relaxed Ba₂MgWO₆: space group Fm-3m, 10 atoms in the primitive cell, 13.46 Å³ per atom, 7.14 g/cm³", "Neighbours: Ba has 12 O at 2.88 Å [BaO₁₂ cuboctahedron]. Mg has 6 O at 2.13 Å [MgO₆ octahedron]. W has 6 O at 1.93 Å [WO₆ octahedron]. O has 1 W at 1.93 Å, 1 Mg at 2.13 Å and 4 Ba at 2.88 Å. The shortest Ba–Mg distance is 3.52 Å and Ba–W 3.52 Å.", "Formation energy: −2.970 eV per atom, from bcc Ba (space group Im-3m), hcp Mg (space group P6_3/mmc), bcc W (space group Im-3m) and O₂ molecules.", "Magnetism: no moments survive from a start with parallel spins.", "Band gap (r²SCAN): 3.30 eV, indirect, from Γ to X. The least direct gap is 3.38 eV, at X."]}, "run_times": {"this_calculation": ["ABINIT, r²SCAN single point, 2 runs (10 atoms): 89 s (6×6×6 k-mesh) and 90 s (4×4×4 k-mesh, spin-polarised, light settings) on 16 vCPUs (AMD EPYC).", "The learned potential PET-OMat, finite-difference Hessian to precondition DFT's relaxation (10 atoms): 8 s on 4 vCPUs (AMD EPYC).", "ABINIT, r²SCAN relaxation (10 atoms, 4×4×4 k-mesh, 2 steps): 1.9 min on 16 vCPUs (AMD EPYC).", "ABINIT, r²SCAN single point with band energies (10 atoms, 4×4×4 k-mesh, bands at 50 k-points): 2.5 min on 16 vCPUs (AMD EPYC).", "Together these used 2.0 vCPU-hours."]}}